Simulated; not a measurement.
{"formula": "Ta3NiB7", "space_group": "Cmcm", "property": "plasma frequency and Fermi velocity", "method": {"name": "r²SCAN", "program": "The DFT code and BoltzTraP2 26.3.1", "known_error": "In our tests on 28 metals, its plasma frequencies missed the measured ones by 13% in the median and were mostly too high, most of all in the magnets Fe and FeSn, at 1.7 and 2.6 times the measured."}, "notes": ["BoltzTraP2 interpolated the bands from 1194 irreducible k-points. The sums over the Fermi surface are at 300 K, without spin–orbit coupling. The plasma frequency is Drude's, unscreened. All electrons are taken to have one mean free path λ, which isn't calculated. Correlations that make electrons heavier are left out."], "values": {"plasma_frequency_eV": 3.92, "rms_fermi_velocity_1e5_m_per_s": 4.25, "resistivity_times_mean_free_path_1e-16_ohm_m2": 14.3, "lowest_plasma_frequency_eV": 3.63, "highest_plasma_frequency_eV": 4.17, "resistivity_times_mean_free_path_along_best_axis_1e-16_ohm_m2": 12.6, "resistivity_times_mean_free_path_along_worst_axis_1e-16_ohm_m2": 16.3}, "structure": {"cell": {"a": 3.189, "b": 14.317, "c": 8.7}, "sites": [["Ta", "4c", 0, 0.2482, 0.25], ["Ta", "8f", 0, 0.1077, 0.5543], ["Ni", "4c", 0, 0.0492, 0.25], ["B", "4c", 0, 0.4282, 0.25], ["B", "8f", 0, 0.2723, 0.5327], ["B", "8f", 0, 0.367, 0.6506], ["B", "8f", 0, 0.4856, 0.5935]], "relaxed_in": "r²SCAN", "starting_structure": "a calculated one from the Alexandria database"}, "ground_state": {"method": "r²SCAN", "program": "dft", "energy_above_hull_meV_per_atom": 132, "magnetic_order": "none"}, "notes_on_the_results": {"notes": ["The plasma frequency is 4.17 eV along a, 3.96 along c and 3.63 along b, with a root mean square of 3.92. On their own k-mesh, these sums have 0.30 states per eV and atom at the Fermi level.", "The resistivity times λ is 12.6 × 10⁻¹⁶ Ω m² along a, 14.4 along c and 16.3 along b, with a harmonic mean of 14.3."]}, "run_times": {"this_property": ["r²SCAN single point with band energies, 7 runs (22 atoms, 240 k-points): from 9 s (bands at 88 k-points) to 30 s (bands at 197 k-points) on 16 vCPUs, summing to 2.0 min.", "BoltzTraP2, band interpolation and Boltzmann transport, 4 runs (22 atoms, 8 bands): from 3 s (88 irreducible k-points) to 8 s (1,194 irreducible k-points) on 4 vCPUs (Intel Xeon), summing to 20 s.", "Together these used 34 vCPU-minutes."]}}